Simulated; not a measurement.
{"formula": "InF", "space_group": "Aem2", "property": "spin–orbit splittings at the band edges", "method": {"name": "r²SCAN with spin–orbit coupling", "program": "dft", "known_error": "In our tests on 11 semiconductors with no atom heavier than tellurium, r²SCAN's split-off energies were typically 5% under the measured ones (in Carrier and Wei, arXiv:cond-mat/0403409), while its gaps are usually too narrow, and its spin splittings have had only one test against measurement (Sakano et al., arXiv:1205.3005)."}, "notes": ["The bands, and so the gap, were made self-consistent with spin–orbit coupling, with no atom moved.", "Coordinates of k are in the reciprocal axes of the conventional cell.", "The remaining notes are on the crystal's structure and ground state.", "The gap of a halide in r²SCAN+rVV10 is typically 25 to 35% too narrow, by our tests."], "caution": "The crystal's structure or ground state is in some doubt; see the notes after the results.", "structure": {"cell": {"a": 6.069, "b": 4.918, "c": 5.102}, "sites": [["In", "4c", 0.2359, 0.25, 0], ["F", "4c", 0.3924, 0.25, 0.4241]], "relaxed_in": "r²SCAN+rVV10", "starting_structure": "a calculated one from the Alexandria database"}, "values": {"r²SCAN_gap_without_the_coupling_eV": 1.39, "r²SCAN_gap_with_the_coupling_eV": 1.36, "valence_top_at": "zone-boundary point k = (0.5, 0, 1)", "conduction_bottom_at": "near k = (0.5, 0.4, 0.41)", "valence_spin_splitting_meV": 0, "valence_spin_splitting_coefficient_α_eV_Å": 0.1, "conduction_spin_splitting_meV": 25}, "ground_state": {"method": "r²SCAN+rVV10", "program": "dft", "energy_above_hull_meV_per_atom": 73, "magnetic_order": "none"}, "notes_on_the_results": {"notes": ["Without the coupling, neither edge is a threefold level that lies clear of the other bands, so no split-off energy is given.", "Spins at the valence edge: the band's two branches lie within 1 meV of each other. Near the zone-boundary point k = (0.5, 0, 1) they part by 2αk, with a linear coefficient α of 0.10 eV Å along [0 1 0] and next to nothing across it. The spins keep mostly to one axis, along [1 0 0]. Their component along it makes up 97% of their squared length, with each direction of k weighted by its splitting squared. Rashba's pattern makes up 33% of the spins' squared length, with the same weights.", "Spins at the conduction edge: the band's two branches lie 25 meV apart. The edge lies 0.174 Å⁻¹ from the zone-boundary point k = (0.5, 0.5, 0.5), where time reversal makes them meet, and 575 meV lower than the band there. That is more than the splitting, so the edge has been moved by something else, and no linear coefficient describes it.", "The remaining notes are on the crystal's structure and ground state.", "Another structure of this formula, one built by analogy with a form of TlF, in space group Pbcm, lies 37 meV per atom below the crystal."]}, "run_times": {"this_property": ["r²SCAN single point, 2 runs (4 atoms): 5 s (128 k-points) and 7 s (480 k-points) on 4 vCPUs (AMD EPYC).", "r²SCAN single point with band energies, 3 runs (4 atoms, 128 k-points): from 6 s (bands at 45 k-points) to 11 s (bands at 147 k-points) on 4 vCPUs (AMD EPYC), summing to 24 s.", "r²SCAN+SOC single point with band energies (4 atoms, 128 k-points, with a search for the band edges over many further k-points): 17 s on 4 vCPUs (AMD EPYC).", "Together these used 3.5 vCPU-minutes."]}}